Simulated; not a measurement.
{"formula": "TiV2C2", "space_group": "Immm", "property": "orbital make-up of the electronic states", "method": {"name": "r²SCAN, with Löwdin's projections of the states", "program": "our DFT code", "known_error": "In our tests on 61 crystals, our DFT code and VASP agreed within 0.05 eV on a centre and 1 point on a share nine times in ten, but another choice of orbitals often changes a share by 10 to 60% of itself, and typically moves a centre by 0.1 eV, or by 0.3 for an early metal's d and 0.7 for a metal's p."}, "notes": ["Our DFT code projects the states on free atoms' orbitals, made orthogonal by Löwdin's method, and our own script averages over energy, so counts and shares are approximate.", "A shell's centre is the mean energy of the middle 80% of its filled states, over all its element's atoms, and its marks are the means around their 10% and 90% points. Its count includes its share of the bonds, so a formally empty shell has one too.", "Energies are from the Fermi level, and states are counted down to −17 eV. A shell may have gaps between its marks, so its centre is a mean and needn't be a level. Weight in a distant band can pull a mark far out, and the centre too.", "Densities of states are of both spins, and are converged to about 5%, except beside narrow peaks and in dips. Those at the Fermi level are averaged over about 0.1 eV, so beside a steep edge they take in its tail.", "The rest of the states lies in shells that aren't named, such as most elements' outer s, or in no orbital, as between the atoms. Most metals' empty p shells aren't projected on, so their neighbours' counts and shares take in part of that weight."], "structure": {"cell": {"a": 2.996, "b": 4.008, "c": 9.201}, "sites": [["Ti", "2a", 0, 0, 0], ["V", "4i", 0, 0, 0.3107], ["C", "4j", 0.5, 0, 0.1653]], "relaxed_in": "r²SCAN", "starting_structure": "a calculated one from the Alexandria database"}, "values": {"filled_shells": {"Ti 3d": {"electrons_per_atom": 2.8, "centre_eV": -2.52, "lower_mark_eV": -7.2, "upper_mark_eV": -0.6}, "V 3d": {"electrons_per_atom": 3.8, "centre_eV": -2.68, "lower_mark_eV": -6.9, "upper_mark_eV": -0.5}, "C 2p": {"electrons_per_atom": 3.3, "centre_eV": -4.13, "lower_mark_eV": -5.8, "upper_mark_eV": -2.7}}, "states_at_the_fermi_level_per_eV_per_atom": 0.36, "mean_states_per_eV_per_atom_in_ranges_from_the_fermi_level": {"−1.5 to 0 eV": 0.59, "−0.3 to 0 eV": 0.41, "0 to 0.3 eV": 0.38, "0 to 1.5 eV": 0.63}, "shares_at_the_fermi_level_percent": {"V 3d": 71, "Ti 3d": 22, "C 2p": 5, "the rest": 3}, "states_at_the_fermi_level_per_eV_per_atom_of_its_element": {"Ti 3d": 0.39, "V 3d": 0.63, "C 2p": 0.044}}, "ground_state": {"method": "r²SCAN", "program": "our DFT code", "energy_above_hull_meV_per_atom": 13, "magnetic_order": "none"}, "notes_on_the_results": {"notes": ["Within 1.5 eV of the Fermi level the density of states, per eV and atom and averaged over about 0.1 eV, is highest (0.90) at +1.00 eV. Within 1.5 eV of the Fermi level it is lowest (0.36) at −0.05 eV."]}, "run_times": {"this_property": ["Our DFT code, r²SCAN single point with density of states (5 atoms, 12×12×12 k-mesh, 23×23×23 k-mesh for the density of states): 16 s on 16 vCPUs (AMD EPYC)."]}}